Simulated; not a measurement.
{"material": "amorphous As₄₅Ge₂₅Se₃₀", "family": "selector and phase-change alloys", "design": {"base": "As", "second": "Se", "second_percent": 30, "third": "Ge", "third_percent": 25, "fourth": null, "fourth_percent": 0}, "nominal_atomic_percent": {"As": 45.0, "Ge": 25.0, "Se": 30.0}, "method": "One cell of this glass, which learned potentials quenched from the melt and DFT then relaxed. One cell's values scatter about the glass's. The melts were cooled under a load, which was chosen to bring six trial glasses near their measured densities. So fast a quench leaves more disorder than a real glass has, and the composition may really crystallise or unmix. The cells were relaxed in r²SCAN+rVV10 at one k-point, without spin, first by VASP and then more tightly by our DFT code, which moved this cell's atoms by up to 0.03 Å. The density, the neighbours, the spectrum and HSE06's levels are our DFT code's, of the cells as it left them. The moduli, the formation energy and any dielectric constant are VASP's, of the cells as VASP had left them. A cell counts as relaxed if no force is over 0.15 eV/Å. A learned potential proposes how the ions follow a strain or a field, and directions in which it slides are pinned. That can leave one cell's modulus a fifth too high. The moduli are Voigt's averages, an upper bound. Neighbours are counted within 0.4 Å of the sum of their covalent radii but not across four-membered rings, and their means are over the atoms. The mean bond length averages each kind of bond's median. The formation energy is from the elements' crystals and molecules, whose runs had their own cutoff and k-meshes, with no correction. The electrons' responses are plain r²SCAN's. The spectrum is our DFT code's, of independent electrons on a 2×2×2 mesh, with the empty bands raised by HSE06's shift. Tauc's line is fitted where α is 100,000 to 400,000 per cm. The index is at 1550 nm, from that spectrum alone. The index leaves out the defects' absorption, below the Tauc gap or under 0.25 eV in r²SCAN. From that cut up to the foot of the range of Tauc's fit, or to 0.2 eV above the cut if that is higher, ε₂ is capped by a curve of Tauc's form, (1 − cut/E)², which is scaled to meet the spectrum there, so that ε₂ falls to zero with no step. That shape is a choice. The cut, and the share of ε₂ that the cap keeps, are the whole glass's. A nearly gapless cell's index can be a fifth from the others'. In plain r²SCAN this cell's gap is 0.26 eV at Γ, but 0.01 eV on the spectrum's mesh, so a gap at Γ overstates its band gap.", "check_against_measurements": {"summary": "Against measurements on chalcogenide films and glasses, this method's mean error, and its root-mean-square error in a change, were: density 3% low and 4% (32 cases, and 1 with no value); Young's modulus 14% low and 20% (32 cases); index 7% high and 11% (18 cases); dielectric constant κ 4% high and 24% (8 cases, and 2 with no value); Tauc gap 22% low and 29% (27 cases). Over amorphous materials of all sorts, they were 1% high and 2% for 50 bond lengths, and 1% high and 13% for 53 coordination numbers. Between like materials the Tauc gap did no better than predicting no change. There were too few cases to judge dielectric constant κ. No formation energy or thermal conductivity was compared. The check didn't have the cap on the spectrum, or our DFT code's relaxation, spectra and levels, so the errors with those are untested.", "properties": {"density": {"bar": "met", "least_change_taken_as_resolved": "10%"}, "Young's modulus": {"bar": "missed, with an error in a change of 20%, against a bar of 13% and 44% for predicting no change", "least_change_taken_as_resolved": "22%"}, "refractive index": {"bar": "missed, with an error in a change of 11%, against a bar of 3.5% and 22% for predicting no change", "least_change_taken_as_resolved": "13%"}, "mean bond length": {"bar": "missed, with an error in a change of 2.7% among films, against a bar of 2% and 22% for predicting no change", "least_change_taken_as_resolved": "4%"}, "mean coordination number": {"bar": "missed, with an error in a change of 13% (15% among films), against a bar of 10% and 69% for predicting no change", "least_change_taken_as_resolved": "17%"}}, "failed": {"Tauc gap, between like materials": "an error in a change of 29%, against a bar of 9% and 24% for predicting no change"}}, "atoms_in_the_cell": {"As": 44, "Ge": 25, "Se": 30}, "density_g_per_cm3": 4.781, "youngs_modulus_gpa": null, "mean_coordination": 2.949, "mean_bond_length_angstrom": 2.464, "formation_energy_ev_per_atom": -0.011, "refractive_index": 3.505, "tauc_gap_ev": null, "bulk_modulus_gpa": null, "shear_modulus_gpa": null, "hse06_gap_between_levels_at_gamma_ev": 0.396, "failures": ["It gave no response to a field. As VASP had left it, its gap in r²SCAN is under 0.25 eV, which is too narrow for a finite field."], "structure_from_the_learned_potential": {"cubic_cell_side_angstrom": 13.793, "positions_angstrom": {"As": [[13.055, 9.178, 0.336], [1.256, 5.054, 10.269], [8.505, 9.353, 10.781], [8.646, 12.267, 0.847], [0.608, 2.507, 3.714], [3.78, 8.114, 1.169], [9.756, 1.194, 12.445], [7.722, 12.478, 8.836], [6.595, 10.309, 12.151], [10.309, 6.263, 6.722], [9.277, 2.049, 0.841], [7.022, 7.484, 10.208], [4.177, 8.852, 5.274], [12.636, 3.183, 5.349], [5.525, 5.162, 3.198], [6.455, 5.784, 5.503], [0.818, 10.724, 2.773], [9.859, 3.899, 7.209], [11.108, 11.927, 0.424], [4.252, 6.542, 6.276], [0.408, 12.025, 4.862], [11.85, 0.0, 12.692], [11.33, 4.238, 3.497], [1.241, 6.807, 12.013], [7.704, 9.983, 0.587], [12.197, 10.474, 2.234], [9.015, 0.818, 8.418], [4.808, 5.18, 10.632], [3.251, 5.456, 4.225], [1.284, 2.693, 7.564], [10.989, 0.426, 6.959], [11.906, 7.171, 1.175], [8.309, 12.984, 12.316], [5.399, 8.119, 11.985], [0.421, 4.806, 6.366], [11.198, 6.517, 4.469], [8.28, 11.267, 6.772], [11.471, 10.171, 12.539], [6.587, 6.389, 13.387], [13.156, 1.618, 0.298], [3.123, 3.42, 10.526], [4.848, 4.708, 13.052], [5.993, 7.25, 1.84], [8.454, 8.901, 7.522]], "Ge": [[5.42, 13.71, 8.483], [13.383, 11.51, 9.916], [6.817, 3.831, 9.817], [9.433, 8.94, 12.981], [2.919, 7.746, 3.41], [2.487, 11.081, 8.042], [10.472, 4.184, 9.563], [13.504, 3.419, 11.234], [10.627, 11.77, 7.296], [3.085, 0.357, 1.102], [9.847, 1.007, 4.828], [13.527, 0.199, 3.521], [3.785, 13.413, 12.565], [13.481, 5.815, 13.692], [7.014, 1.234, 6.967], [2.893, 6.129, 13.75], [2.374, 10.066, 11.889], [2.241, 1.825, 5.429], [6.266, 0.519, 12.745], [2.571, 13.182, 4.973], [7.342, 3.78, 7.231], [7.756, 7.934, 5.299], [12.562, 6.233, 7.659], [13.28, 8.676, 7.589], [5.323, 1.681, 3.063]], "Se": [[7.602, 0.203, 4.842], [0.647, 13.426, 1.297], [12.003, 4.071, 12.964], [11.683, 9.861, 6.239], [13.486, 9.142, 9.879], [10.02, 6.724, 13.555], [12.035, 2.335, 9.746], [1.309, 5.006, 1.415], [11.168, 0.21, 2.934], [3.803, 10.834, 9.944], [1.027, 1.798, 12.383], [3.389, 2.579, 1.761], [0.644, 11.93, 11.969], [11.807, 6.145, 9.94], [9.227, 3.254, 4.129], [3.879, 11.176, 13.531], [4.042, 12.024, 6.447], [6.278, 9.485, 4.259], [11.068, 12.039, 9.677], [7.018, 2.375, 0.392], [9.226, 7.507, 3.465], [1.684, 9.185, 6.776], [0.741, 12.679, 8.203], [6.131, 1.552, 10.463], [4.077, 12.992, 3.067], [8.722, 4.376, 11.179], [6.182, 8.774, 8.319], [4.488, 2.524, 5.279], [0.603, 8.411, 3.573], [3.504, 3.296, 8.164]]}}, "structure_relaxed_by_dft": {"cubic_cell_side_angstrom": 13.748, "positions_angstrom": {"As": [[12.98, 9.078, 0.373], [1.264, 5.136, 10.189], [8.428, 9.415, 10.688], [8.665, 12.231, 0.942], [0.647, 2.529, 3.66], [3.767, 8.108, 1.179], [9.698, 1.214, 12.386], [7.613, 12.384, 8.909], [6.536, 10.344, 12.108], [10.282, 6.219, 6.654], [9.228, 1.982, 0.845], [7.026, 7.454, 10.242], [4.212, 8.765, 5.331], [12.619, 3.176, 5.291], [5.523, 5.115, 3.133], [6.486, 5.713, 5.462], [0.816, 10.717, 2.731], [9.834, 3.846, 7.134], [11.115, 11.94, 0.436], [4.275, 6.407, 6.24], [0.435, 11.994, 4.83], [11.82, 0.081, 12.609], [11.296, 4.188, 3.415], [1.119, 6.822, 12.0], [7.65, 9.977, 0.567], [12.147, 10.426, 2.246], [8.907, 0.753, 8.495], [4.802, 5.255, 10.521], [3.25, 5.39, 4.137], [1.214, 2.653, 7.514], [10.887, 0.44, 7.017], [11.757, 7.092, 1.136], [8.267, 12.928, 12.349], [5.368, 8.105, 11.987], [0.442, 4.791, 6.319], [11.212, 6.464, 4.407], [8.214, 11.209, 6.827], [11.448, 10.173, 12.531], [6.568, 6.373, 13.365], [13.082, 1.721, 0.276], [3.112, 3.475, 10.51], [4.816, 4.726, 12.951], [5.96, 7.257, 1.842], [8.434, 8.842, 7.546]], "Ge": [[5.322, 13.653, 8.513], [13.354, 11.485, 9.923], [6.785, 3.833, 9.79], [9.387, 8.959, 12.882], [2.907, 7.724, 3.426], [2.512, 11.021, 8.017], [10.455, 4.155, 9.482], [13.508, 3.444, 11.15], [10.565, 11.719, 7.344], [3.046, 0.355, 1.097], [9.82, 1.013, 4.831], [13.517, 0.237, 3.514], [3.755, 13.363, 12.521], [13.384, 5.734, 13.685], [6.958, 1.184, 6.965], [2.838, 6.135, 13.688], [2.362, 9.999, 11.855], [2.256, 1.818, 5.383], [6.228, 0.582, 12.768], [2.601, 13.136, 4.96], [7.324, 3.735, 7.208], [7.776, 7.875, 5.295], [12.535, 6.217, 7.629], [13.255, 8.645, 7.599], [5.351, 1.672, 3.019]], "Se": [[7.573, 0.165, 4.869], [0.629, 13.418, 1.28], [11.92, 3.984, 12.875], [11.629, 9.827, 6.268], [13.448, 9.114, 9.898], [10.037, 6.715, 13.249], [12.052, 2.322, 9.637], [1.283, 4.975, 1.431], [11.163, 0.205, 2.964], [3.823, 10.763, 9.923], [1.133, 1.948, 12.397], [3.416, 2.583, 1.708], [0.686, 11.909, 11.955], [11.727, 6.154, 9.897], [9.183, 3.236, 4.076], [3.856, 11.133, 13.509], [4.08, 11.985, 6.448], [6.267, 9.406, 4.25], [11.046, 12.034, 9.727], [6.988, 2.557, 0.282], [9.259, 7.512, 3.428], [1.71, 9.106, 6.776], [0.773, 12.636, 8.202], [6.017, 1.568, 10.449], [4.082, 12.935, 3.047], [8.731, 4.267, 11.129], [6.132, 8.558, 8.255], [4.51, 2.507, 5.247], [0.572, 8.41, 3.545], [3.443, 3.194, 8.15]]}}, "structure_as_vasp_had_left_it": {"cubic_cell_side_angstrom": 13.755, "positions_angstrom": {"As": [[12.989, 9.086, 0.374], [1.266, 5.145, 10.192], [8.437, 9.424, 10.686], [8.667, 12.234, 0.953], [0.65, 2.533, 3.656], [3.771, 8.119, 1.183], [9.7, 1.214, 12.388], [7.61, 12.38, 8.912], [6.545, 10.355, 12.113], [10.281, 6.218, 6.654], [9.233, 1.994, 0.839], [7.036, 7.457, 10.244], [4.215, 8.767, 5.343], [12.624, 3.176, 5.29], [5.523, 5.114, 3.128], [6.49, 5.71, 5.458], [0.819, 10.725, 2.73], [9.836, 3.84, 7.131], [11.122, 11.953, 0.445], [4.279, 6.403, 6.245], [0.436, 11.998, 4.836], [11.828, 0.088, 12.618], [11.299, 4.185, 3.408], [1.118, 6.833, 12.008], [7.658, 9.977, 0.571], [12.153, 10.43, 2.253], [8.899, 0.75, 8.495], [4.808, 5.26, 10.529], [3.25, 5.39, 4.138], [1.212, 2.656, 7.519], [10.885, 0.444, 7.018], [11.756, 7.1, 1.136], [8.267, 12.932, 12.365], [5.376, 8.109, 11.991], [0.442, 4.795, 6.317], [11.218, 6.463, 4.405], [8.217, 11.211, 6.825], [11.459, 10.19, 12.538], [6.576, 6.374, 13.371], [13.087, 1.735, 0.281], [3.114, 3.479, 10.517], [4.82, 4.728, 12.963], [5.967, 7.262, 1.844], [8.441, 8.843, 7.547]], "Ge": [[5.312, 13.649, 8.514], [13.362, 11.493, 9.932], [6.789, 3.832, 9.797], [9.398, 8.971, 12.883], [2.907, 7.73, 3.431], [2.517, 11.021, 8.025], [10.461, 4.145, 9.482], [13.516, 3.45, 11.155], [10.57, 11.727, 7.349], [3.048, 0.349, 1.1], [9.815, 1.012, 4.829], [13.522, 0.238, 3.519], [3.748, 13.365, 12.524], [13.39, 5.74, 13.697], [6.947, 1.185, 6.962], [2.842, 6.144, 13.698], [2.362, 9.998, 11.869], [2.259, 1.821, 5.385], [6.225, 0.583, 12.778], [2.605, 13.143, 4.963], [7.322, 3.737, 7.21], [7.781, 7.876, 5.294], [12.538, 6.217, 7.63], [13.26, 8.646, 7.606], [5.364, 1.679, 3.016]], "Se": [[7.567, 0.162, 4.863], [0.625, 13.423, 1.284], [11.925, 3.984, 12.887], [11.64, 9.837, 6.27], [13.444, 9.118, 9.908], [10.052, 6.723, 13.237], [12.063, 2.313, 9.644], [1.286, 4.985, 1.441], [11.166, 0.215, 2.958], [3.827, 10.766, 9.935], [1.138, 1.959, 12.412], [3.421, 2.582, 1.7], [0.689, 11.917, 11.967], [11.732, 6.148, 9.9], [9.181, 3.238, 4.071], [3.865, 11.134, 13.52], [4.088, 11.985, 6.452], [6.268, 9.409, 4.249], [11.054, 12.055, 9.734], [6.988, 2.559, 0.288], [9.267, 7.519, 3.425], [1.72, 9.094, 6.798], [0.78, 12.641, 8.208], [6.03, 1.564, 10.455], [4.089, 12.938, 3.049], [8.741, 4.264, 11.136], [6.136, 8.566, 8.259], [4.514, 2.516, 5.25], [0.571, 8.416, 3.551], [3.443, 3.202, 8.153]]}}, "notes_on_the_results": {"why_null": "Values of tauc_gap_ev that aren't known to be sound are left out. Values of youngs_modulus_gpa, bulk_modulus_gpa and shear_modulus_gpa that aren't known to be sound are left out."}, "run_times": ["melt and quench on a learned NEP in LAMMPS, and an anneal on PET-MAD-S 1.6, 6 runs (97 to 101 atoms): 1,034 to 1,129 s each on 4 vCPUs (AMD EPYC).", "r²SCAN+rVV10 relaxation in our DFT code, 6 runs (97 to 101 atoms): 45 to 99 s each on 8 vCPUs (AMD EPYC, Intel Xeon).", "r²SCAN optical spectrum and HSE06 levels in our DFT code, 6 runs (97 to 101 atoms): 107 to 167 s each on 16 vCPUs (AMD EPYC)."]}